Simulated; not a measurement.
{"formula": "Ga3Cl7", "space_group": "Pna2_1", "property": "effective masses", "method": {"name": "r²SCAN+rVV10 without spin–orbit coupling or phonons, as the bare bands' conductivity masses, averaged over each edge's carriers at 300 K", "program": "The DFT code and BoltzTraP2 26.3.1", "known_error": "We have no test on bands as narrow as its holes', whose masses depend strongly on the functional, and whose real carriers often hop as small polarons, while in our tests the electrons' masses of 12 semiconductors were 8% off HSE06's."}, "notes": ["A carrier's mass is the harmonic mean over directions.", "The distance to the next band is the least at one k-point, among the states within 0.1 eV of the edge.", "A density-of-states mass gives the effective density of states at 300 K, and can lie under the conductivity mass where a band isn't parabolic.", "The remaining notes are on the crystal's structure and ground state.", "The gap of a halide in r²SCAN+rVV10 is typically 25 to 35% too narrow, by our tests."], "structure": {"cell": {"a": 11.651, "b": 8.67, "c": 10.446}, "sites": [["Ga", "4a", 0.0956, 0.1377, 0], ["Ga", "4a", 0.1151, 0.6217, 0.1088], ["Ga", "4a", 0.1757, 0.0741, 0.3451], ["Cl", "4a", 0.0012, 0.8067, 0.1621], ["Cl", "4a", 0.0177, 0.1797, 0.2801], ["Cl", "4a", 0.0323, 0.4555, 0.9825], ["Cl", "4a", 0.1542, 0.8712, 0.4651], ["Cl", "4a", 0.2064, 0.545, 0.6887], ["Cl", "4a", 0.2161, 0.5235, 0.2586], ["Cl", "4a", 0.2427, 0.7521, 0.978]], "relaxed_in": "r²SCAN+rVV10", "starting_structure": "a calculated one from the Materials Project"}, "values": {"electron_mass_mₑ": 2.7, "electron_masses_by_direction_mₑ": {"along c": 2.1, "along b": 3.0, "along a": 3.3}, "electron_density_of_states_mass_mₑ": 3.7, "effective_density_of_conduction_states_at_300_K_per_cm3": 1.8e+20, "conduction_bottom_at": "Γ", "distance_to_the_next_conduction_band_eV": 0.0, "hole_mass_mₑ": 3.1, "hole_masses_by_direction_mₑ": {"along a": 2.7, "along b": 3.3, "along c": 3.3}, "hole_density_of_states_mass_mₑ": 2.5, "effective_density_of_valence_states_at_300_K_per_cm3": 1e+20, "valence_top_at": "Γ", "distance_to_the_next_valence_band_eV": 0.03}, "ground_state": {"method": "r²SCAN+rVV10", "program": "dft", "energy_above_hull_meV_per_atom": 14, "magnetic_order": "none"}, "run_times": {"this_property": ["r²SCAN+rVV10 single point with band energies, 7 runs (40 atoms, 12 k-points): from 20 s (bands at 1 k-point) to 5.6 min (bands at 320 k-points) on 16 vCPUs, summing to 17 min.", "BoltzTraP2, band interpolation and Boltzmann transport (40 atoms, 12 bands, 418 irreducible k-points): 6 s on 4 vCPUs (Intel Xeon).", "Together these used 4.4 vCPU-hours."]}}